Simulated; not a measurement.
{"series": "Cr on Y's site in different crystals", "what_changes": "the host, in order of its band gap", "about": "These values are gathered from the members' own records, and the series may have further members that aren't given here. A pair of members is compared in the methods that have both. The methods disagree on it if two put it in opposite orders, each by more than any stated margin, and it's otherwise too close to tell if one is within that margin. Signs are counted likewise. A percentage is null where the mean size is within the margin. Agreement between methods doesn't show that they're right.", "quantities": [{"quantity": "the donor level, at which it stops being positive, in eV below the conduction-band bottom", "methods_and_checks": ["Each member is one guest atom in a supercell at one k-point, corrected for the cell's size, and usually by a larger cell in r²SCAN, which in narrow gaps has four. With VASP its structures were searched for in PBEsol and relaxed in r²SCAN, with rVV10 where that is named. The hybrids HSE06 and DD-RSH-CAM, in our DFT code, start mainly from those and from each other's, and r²SCAN's levels are set against HSE06's band edges, so the three aren't independent. Spin–orbit coupling is left out. Where an element has several sites, members may be on different ones. A value that isn't settled is left out, and the members' own records have further doubts. On 104 measured levels r²SCAN was 14% of the gap off on average, which passed our mark. It missed on 3d metals on a site and in Ge. On 105 measured levels HSE06 was 13% of the gap off on average, which passed our mark. It missed on 3d metals on a site, on interstitials and in Ge. On 98 measured levels DD-RSH-CAM was 16% of the gap off on average, which passed our mark. It missed on 3d metals on a site, on interstitials, in Ge, on single acceptors, on interstitial hydrogen and on 3d metals. The tests of the method as it's run here weren't blind: the calculation, and our rules for which values count, were refined after results on those cases had been seen, though nothing was fitted to them. In earlier blind tests against measurement, all three passed our mark on hydrogen and missed it on single donors, and r²SCAN passed it on 3d metals and missed it on single acceptors. A level in the gap is never negative, so the tally of signs says nothing here."], "members": [{"member": "YAl3N4 (Cm)", "r²SCAN": 1.15, "HSE06": 1.53, "DD-RSH-CAM": 2.09}, {"member": "Y3Al5O12 (Ia-3d)", "note": "It is (+3/0) in DD-RSH-CAM. It was also given starting structures that our other runs suggested, which other members may have lacked.", "r²SCAN": 4.55, "HSE06": 5.08, "DD-RSH-CAM": 6.41}, {"member": "YOF (R-3m)", "r²SCAN": 3.55, "HSE06": 3.79, "DD-RSH-CAM": 5.24}], "agreement": {"margin": 0.05, "all methods": {"on_each_member's_sign": {"agree": 3, "disagree": 0}, "on_each_pair's_order": {"agree": 3, "disagree": 0}}, "HSE06 against r²SCAN": {"on_each_member's_sign": {"agree": 3, "disagree": 0}, "on_each_pair's_order": {"agree": 3, "disagree": 0}, "mean_difference": 0.383, "mean_absolute_difference_as_percent_of_the_mean_size": 12.4, "mean_absolute_difference_in_changes_between_members_as_percent_of_their_mean_size": 8.5}, "DD-RSH-CAM against r²SCAN": {"on_each_member's_sign": {"agree": 3, "disagree": 0}, "on_each_pair's_order": {"agree": 3, "disagree": 0}, "mean_difference": 1.5, "mean_absolute_difference_as_percent_of_the_mean_size": 48.5, "mean_absolute_difference_in_changes_between_members_as_percent_of_their_mean_size": 27.1}}}, {"quantity": "the acceptor level, at which it turns negative, in eV above the valence-band top", "methods_and_checks": ["Each member is one guest atom in a supercell at one k-point, corrected for the cell's size, and usually by a larger cell in r²SCAN, which in narrow gaps has four. With VASP its structures were searched for in PBEsol and relaxed in r²SCAN, with rVV10 where that is named. The hybrids HSE06 and DD-RSH-CAM, in our DFT code, start mainly from those and from each other's, and r²SCAN's levels are set against HSE06's band edges, so the three aren't independent. Spin–orbit coupling is left out. Where an element has several sites, members may be on different ones. A value that isn't settled is left out, and the members' own records have further doubts. On 104 measured levels r²SCAN was 14% of the gap off on average, which passed our mark. It missed on 3d metals on a site and in Ge. On 105 measured levels HSE06 was 13% of the gap off on average, which passed our mark. It missed on 3d metals on a site, on interstitials and in Ge. On 98 measured levels DD-RSH-CAM was 16% of the gap off on average, which passed our mark. It missed on 3d metals on a site, on interstitials, in Ge, on single acceptors, on interstitial hydrogen and on 3d metals. The tests of the method as it's run here weren't blind: the calculation, and our rules for which values count, were refined after results on those cases had been seen, though nothing was fitted to them. In earlier blind tests against measurement, all three passed our mark on hydrogen and missed it on single donors, and r²SCAN passed it on 3d metals and missed it on single acceptors. A level in the gap is never negative, so the tally of signs says nothing here."], "members": [{"member": "YAl3N4 (Cm)", "r²SCAN": 3.4, "HSE06": 3.19, "DD-RSH-CAM": 3.48}, {"member": "Y3Al5O12 (Ia-3d)", "note": "It was also given starting structures that our other runs suggested, which other members may have lacked.", "r²SCAN": 4.26, "HSE06": 3.84, "DD-RSH-CAM": 4.73}, {"member": "YOF (R-3m)", "r²SCAN": 3.94, "HSE06": 3.66, "DD-RSH-CAM": 4.64}], "agreement": {"margin": 0.05, "all methods": {"on_each_member's_sign": {"agree": 3, "disagree": 0}, "on_each_pair's_order": {"agree": 3, "disagree": 0}}, "HSE06 against r²SCAN": {"on_each_member's_sign": {"agree": 3, "disagree": 0}, "on_each_pair's_order": {"agree": 3, "disagree": 0}, "mean_difference": -0.303, "mean_absolute_difference_as_percent_of_the_mean_size": 7.8, "mean_absolute_difference_in_changes_between_members_as_percent_of_their_mean_size": 24.4}, "DD-RSH-CAM against r²SCAN": {"on_each_member's_sign": {"agree": 3, "disagree": 0}, "on_each_pair's_order": {"agree": 3, "disagree": 0}, "mean_difference": 0.417, "mean_absolute_difference_as_percent_of_the_mean_size": 10.8, "mean_absolute_difference_in_changes_between_members_as_percent_of_their_mean_size": 72.1}}}, {"quantity": "formation energy from the elements at 0 K, with the Fermi level in mid-gap, in eV", "methods_and_checks": ["The guest comes from its element at 0 K, and any atom that it replaces returns to its own, so no compound limits their chemical potentials. The Fermi level is in the middle of HSE06's gap, and each method has its own lowest charge there. The elements have r²SCAN's structures and magnetic orders in each method, but for weak moments and moves worth under 0.05 eV, and any change that r²SCAN found in a larger supercell is added in each. Unless it's noted otherwise, the r²SCAN and rev-vdW-DF2 values are VASP's, shifted by our DFT code's difference from it on single points in r²SCAN. The HSE06 value comes from the same code and supercells as its levels, with no dispersion forces. The rev-vdW-DF2 value comes from single points in VASP on r²SCAN's structures and spins, at each charge within 0.5 eV of the lowest in r²SCAN. HSE06's and rev-vdW-DF2's formation energies haven't been checked against measurements."], "members": [{"member": "YAl3N4 (Cm)", "note": "HSE06's value rests on elemental Cr and Y, and a hybrid is poorly suited to a magnetic metal.", "r²SCAN": 0.74, "HSE06": 1.02, "rev-vdW-DF2": 0.9}, {"member": "Y3Al5O12 (Ia-3d)", "note": "HSE06's value rests on elemental Cr and Y, and a hybrid is poorly suited to a magnetic metal. It was also given starting structures that our other runs suggested, which other members may have lacked.", "r²SCAN": 5.66, "HSE06": 5.42, "rev-vdW-DF2": 6.09}, {"member": "YOF (R-3m)", "note": "The charge in mid-gap is 0 in r²SCAN, 0 in HSE06, +1 in rev-vdW-DF2. HSE06's value rests on elemental Cr and Y, and a hybrid is poorly suited to a magnetic metal.", "r²SCAN": 5.92, "HSE06": 5.61, "rev-vdW-DF2": 6.29}], "agreement": {"margin": 0.1, "all methods": {"on_each_member's_sign": {"agree": 3, "disagree": 0}, "on_each_pair's_order": {"agree": 3, "disagree": 0}}, "HSE06 against r²SCAN": {"on_each_member's_sign": {"agree": 3, "disagree": 0}, "on_each_pair's_order": {"agree": 3, "disagree": 0}, "mean_difference": -0.09, "mean_absolute_difference_as_percent_of_the_mean_size": 6.7, "mean_absolute_difference_in_changes_between_members_as_percent_of_their_mean_size": 11.4}, "rev-vdW-DF2 against r²SCAN": {"on_each_member's_sign": {"agree": 3, "disagree": 0}, "on_each_pair's_order": {"agree": 3, "disagree": 0}, "mean_difference": 0.32, "mean_absolute_difference_as_percent_of_the_mean_size": 7.8, "mean_absolute_difference_in_changes_between_members_as_percent_of_their_mean_size": 5.2}}}]}